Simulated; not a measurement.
{"formula": "C10H16F6N10O2Si", "space_group": "P-1", "property": "electric field gradients and quadrupole couplings", "method": {"name": "r²SCAN+rVV10", "program": "dft", "known_error": "In our tests on 74 crystals, 83 quadrupole couplings of various elements lay typically 10% from the measured ones, and within 25% four times in five, though small ones can be far off."}, "notes": ["The gradients are for atoms at rest. Vzz is the tensor's principal value of largest size. A coupling is the size of eQVzz/h, for the isotope's tabulated quadrupole moment Q (Stone, IAEA, INDC(NDS)-0833, 2021). A site's number counts its element's sites in the structure's order.", "Our tests had no ²H, and no ¹⁴N in a molecule. Where water or a CH₃, NH₃ or NH₄ group turns, a measured coupling is an average, and can be far smaller.", "The remaining notes are on the crystal's structure and ground state.", "In a crystal of molecules, the gap in r²SCAN+rVV10 was typically 35 to 45% narrower than by G₀W₀ in our tests."], "caution": "Some of these results are doubtful; see the notes after them.", "structure": {"cell": {"a": 5.604, "b": 7.587, "c": 9.96, "alpha": 81.25, "beta": 85.33, "gamma": 73.05}, "sites": [["Si", "1a", 0, 0, 0], ["C", "2i", 0.1831, 0.6906, 0.7436], ["C", "2i", 0.3221, 0.7978, 0.5425], ["C", "2i", 0.3911, 0.45, 0.3223], ["C", "2i", 0.4404, 0.1647, 0.6382], ["C", "2i", 0.4393, 0.3253, 0.4433], ["O", "2i", 0.3669, 0.342, 0.9969], ["N", "2i", 0.128, 0.8099, 0.6334], ["N", "2i", 0.178, 0.5754, 0.2927], ["N", "2i", 0.2925, 0.3004, 0.5578], ["N", "2i", 0.3264, 0.8996, 0.4183], ["N", "2i", 0.4083, 0.5666, 0.7675], ["H", "2i", 0.0293, 0.5958, 0.3619], ["H", "2i", 0.0426, 0.6883, 0.8243], ["H", "2i", 0.1552, 0.6568, 0.2006], ["H", "2i", 0.176, 1.0038, 0.3772], ["H", "2i", 0.2292, 0.2935, 0.9832], ["H", "2i", 0.3881, 0.1068, 0.7386], ["H", "2i", 0.4206, 0.4754, 0.8599], ["H", "2i", 0.5018, 0.2321, 0.0276], ["F", "2i", 0.0378, 0.7654, 0.0401], ["F", "2i", 0.1708, 0.9931, 0.1323], ["F", "2i", 0.2639, 0.9548, 0.8995]], "relaxed_in": "r²SCAN+rVV10", "starting_structure": "a measured one from the Crystallography Open Database"}, "values": {"sites": {"Si": {"Vzz_1e21_V_per_m2": 1.6, "asymmetry": 0.99}, "C1": {"Vzz_1e21_V_per_m2": -3.34, "asymmetry": 0.75}, "C2": {"Vzz_1e21_V_per_m2": -1.94, "asymmetry": 0.47}, "C3": {"Vzz_1e21_V_per_m2": -2.54, "asymmetry": 0.95}, "C4": {"Vzz_1e21_V_per_m2": -3.0, "asymmetry": 0.36}, "C5": {"Vzz_1e21_V_per_m2": -1.0, "asymmetry": 0.55}, "O": {"Vzz_1e21_V_per_m2": -13.1, "asymmetry": 0.81, "isotope": "17O", "quadrupole_coupling_size_MHz": 8.08, "highest_NQR_line_MHz": 2.21}, "N1": {"Vzz_1e21_V_per_m2": -7.09, "asymmetry": 0.31, "Vzz_axis": "at 55° to its shortest bond (to C)", "isotope": "14N", "quadrupole_coupling_size_MHz": 3.51, "highest_NQR_line_MHz": 2.9}, "N2": {"Vzz_1e21_V_per_m2": -5.97, "asymmetry": 0.57, "Vzz_axis": "at 89° to the line to its nearest atom, an H", "isotope": "14N", "quadrupole_coupling_size_MHz": 2.95, "highest_NQR_line_MHz": 2.64}, "N3": {"Vzz_1e21_V_per_m2": -7.03, "asymmetry": 0.3, "Vzz_axis": "at 50° to its shortest bond (to C)", "isotope": "14N", "quadrupole_coupling_size_MHz": 3.48, "highest_NQR_line_MHz": 2.87}, "N4": {"Vzz_1e21_V_per_m2": -4.04, "asymmetry": 0.69, "Vzz_axis": "at 89° to the line to its nearest atom, an H", "isotope": "14N", "quadrupole_coupling_size_MHz": 2.0, "highest_NQR_line_MHz": 1.84}, "N5": {"Vzz_1e21_V_per_m2": 4.3, "asymmetry": 0.79, "Vzz_axis": "at 82° to the line to its nearest atom, an H", "isotope": "14N", "quadrupole_coupling_size_MHz": 2.12, "highest_NQR_line_MHz": 2.01}, "H1": {"Vzz_1e21_V_per_m2": 2.78, "asymmetry": 0.19, "isotope": "2H", "quadrupole_coupling_size_MHz": 0.192, "highest_NQR_line_MHz": 0.154}, "H2": {"Vzz_1e21_V_per_m2": 2.76, "asymmetry": 0.09, "isotope": "2H", "quadrupole_coupling_size_MHz": 0.191, "highest_NQR_line_MHz": 0.147}, "H3": {"Vzz_1e21_V_per_m2": 3.09, "asymmetry": 0.19, "isotope": "2H", "quadrupole_coupling_size_MHz": 0.213, "highest_NQR_line_MHz": 0.17}, "H4": {"Vzz_1e21_V_per_m2": 2.6, "asymmetry": 0.16, "isotope": "2H", "quadrupole_coupling_size_MHz": 0.18, "highest_NQR_line_MHz": 0.142}, "H5": {"Vzz_1e21_V_per_m2": 3.72, "asymmetry": 0.11, "isotope": "2H", "quadrupole_coupling_size_MHz": 0.257, "highest_NQR_line_MHz": 0.2}, "H6": {"Vzz_1e21_V_per_m2": 2.63, "asymmetry": 0.1, "isotope": "2H", "quadrupole_coupling_size_MHz": 0.182, "highest_NQR_line_MHz": 0.141}, "H7": {"Vzz_1e21_V_per_m2": 1.9, "asymmetry": 0.28, "isotope": "2H", "quadrupole_coupling_size_MHz": 0.131, "highest_NQR_line_MHz": 0.108}, "H8": {"Vzz_1e21_V_per_m2": 3.62, "asymmetry": 0.11, "isotope": "2H", "quadrupole_coupling_size_MHz": 0.25, "highest_NQR_line_MHz": 0.195}, "F1": {"Vzz_1e21_V_per_m2": 10.3, "asymmetry": 0.22}, "F2": {"Vzz_1e21_V_per_m2": 12.0, "asymmetry": 0.12}, "F3": {"Vzz_1e21_V_per_m2": 11.2, "asymmetry": 0.26}}}, "ground_state": {"method": "r²SCAN+rVV10", "program": "dft", "energy_above_hull_meV_per_atom": 103, "magnetic_order": "none"}, "notes_on_the_results": {"notes": ["By Löwdin's projections, N1's p orbital along the axis of Vzz holds 1.56 electrons, and the two across it 1.19 each on average; N2's p orbital along the axis of Vzz holds 1.60 electrons, and the two across it 1.30 each on average; N3's p orbital along the axis of Vzz holds 1.55 electrons, and the two across it 1.19 each on average. These counts move charge from anions to cations, so they compare only between sites with like neighbours, and to about 0.03 electron. In our tests such counts followed large changes of a gradient, but not always those of about 10%.", "Where the asymmetry is near 1, Vzz's sign and axis say little.", "The remaining notes are on the crystal's structure and ground state.", "Its volume ends 6% smaller than in the measured structure from which it began. The calculation leaves out thermal and zero-point expansion."]}, "run_times": {"this_property": ["r²SCAN+rVV10 single point with electric field gradients (45 atoms, 105 k-points): 18 s on 16 vCPUs (AMD EPYC).", "r²SCAN+rVV10 single point (45 atoms, 105 k-points): 25 s on 16 vCPUs (AMD EPYC).", "Together these used 11 vCPU-minutes."]}}